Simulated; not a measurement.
{"formula": "Y5In2O2", "space_group": "Imma", "property": "Bader charges", "method": {"name": "r²SCAN, with Bader's analysis of the density", "program": "our DFT code", "known_error": "In our tests on over 100 crystals, our DFT code's and VASP's mean charges of an element differed by 0.01 e in the median, and by about 0.3 e at most, in perchlorates, where our DFT code's match a calculation with all the electrons."}, "notes": ["Sites are numbered by element in the order of the structure's list, and are given only where an element's atoms differ by 0.05 e or more.", "A Bader charge is not an oxidation state: in a salt it's usually smaller, and in an alloy it also counts how the atoms share the space.", "Our own script averages the atoms' charges, and gives any maximum of the density on a bond between two like atoms of a non-metal or metalloid to those atoms.", "Electrons between the atoms, as in an electride, count as an atom's unless the density has a maximum there."], "values": {"mean_charges_e": {"Y": 1.53, "In": -2.28, "O": -1.54}, "charges_of_unlike_sites_e": {"Y1": 1.6, "Y2": 1.43, "Y3": 1.59, "O1": -1.58, "O2": -1.5}, "mean_basin_volumes_Å3": {"Y": 18.0, "In": 46.3, "O": 15.2}}, "structure": {"cell": {"a": 6.734, "b": 18.647, "c": 6.786}, "sites": [["Y", "4c", 0.25, 0.25, 0.25], ["Y", "8g", 0.25, 0.0084, 0.25], ["Y", "8h", 0, 0.1371, 0.9402], ["In", "8h", 0, 0.124, 0.4825], ["O", "4a", 0, 0, 0], ["O", "4e", 0, 0.25, 0.0319]], "relaxed_in": "r²SCAN", "starting_structure": "a calculated one from the Alexandria database"}, "ground_state": {"method": "r²SCAN", "program": "our DFT code", "energy_above_hull_meV_per_atom": 80, "magnetic_order": "none"}, "run_times": {"this_property": ["Our DFT code, r²SCAN single point with Bader charges (18 atoms, 240 k-points): 22 s on 16 vCPUs (AMD EPYC)."]}}